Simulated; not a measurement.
{"formula": "Rb2Be2Si2O7", "space_group": "Pnn2", "property": "orbital make-up of the electronic states", "method": {"name": "r²SCAN, with Löwdin's projections of the states", "program": "our DFT code", "known_error": "In our tests on 61 crystals, our DFT code and VASP agreed within 0.05 eV on a centre and 1 point on a share nine times in ten, but another choice of orbitals often changes a share by 10 to 60% of itself, and typically moves a centre by 0.1 eV, or by 0.3 for an early metal's d and 0.7 for a metal's p."}, "notes": ["Our DFT code projects the states on free atoms' orbitals, made orthogonal by Löwdin's method, and our own script averages over energy, so counts and shares are approximate.", "A shell's centre is the mean energy of the middle 80% of its filled states, over all its element's atoms, and its marks are the means around their 10% and 90% points. Its count includes its share of the bonds, so a formally empty shell has one too.", "What a shell has below the lowest energy that is counted, as in the 2s bands of N, O and F, is left out, so its count can be short.", "Energies are from the valence-band top, and states are counted down to −12 eV, or −17 for Rb 4p. A shell may have gaps between its marks, so its centre is a mean and needn't be a level. Weight in a distant band can pull a mark far out, and the centre too.", "The shares of the highest filled and the lowest empty state are means over any states that are degenerate with them. Those within 0.3 eV can differ, since a flatter band nearby can outweigh that state.", "These states are calculated without spin–orbit coupling, which would split Rb 4p.", "The remaining notes are on the crystal's structure and ground state.", "The gap in r²SCAN is typically 20 to 30% too narrow, by our tests."], "caution": "Some of these results are doubtful; see the notes after them.", "structure": {"cell": {"a": 5.146, "b": 8.307, "c": 8.917}, "sites": [["Rb", "2a", 0, 0, 0], ["Rb", "2b", 0, 0.5, 0.0518], ["Be", "4c", 0.0026, 0.257, 0.6869], ["Si", "4c", 0.0022, 0.1976, 0.3561], ["O", "2a", 0, 0, 0.3665], ["O", "4c", 0.0765, 0.2634, 0.5208], ["O", "4c", 0.215, 0.2461, 0.8064], ["O", "4c", 0.2166, 0.2499, 0.2334]], "relaxed_in": "r²SCAN", "starting_structure": "a calculated one from the Materials Project"}, "values": {"filled_shells": {"Rb 4p": {"electrons_per_atom": 5.9, "centre_eV": -8.55, "lower_mark_eV": -8.7, "upper_mark_eV": -8.3}, "Si 3p": {"electrons_per_atom": 0.9, "centre_eV": -4.05, "lower_mark_eV": -6.4, "upper_mark_eV": -1.6}, "O 2p": {"electrons_per_atom": 5.2, "centre_eV": -2.29, "lower_mark_eV": -5.6, "upper_mark_eV": -0.4}}, "shares_within_0.3_eV_of_the_valence_band_top_percent": {"O 2p": 97, "the rest": 3}, "shares_within_0.3_eV_of_the_conduction_band_bottom_percent": {"O 2p": 2, "the rest": 98}, "shares_of_the_highest_filled_state_percent": {"O 2p": 96, "the rest": 4}, "shares_of_the_lowest_empty_state_percent": {"the rest": 100}}, "ground_state": {"method": "r²SCAN", "program": "our DFT code", "energy_above_hull_meV_per_atom": 2, "magnetic_order": "none"}, "notes_on_the_results": {"notes": ["The highest energy at which Rb 4p holds most of the states is −8.28 eV, and the next band begins 0.45 eV above that.", "The rest of the states lies in shells that aren't named, such as most elements' outer s, or in no orbital, as between the atoms. At the conduction-band bottom it is so large that the named shells are a poor description. Most metals' empty p shells aren't projected on, so their neighbours' counts and shares take in part of that weight."]}, "run_times": {"this_property": ["Our DFT code, r²SCAN single point with density of states (26 atoms, 45 k-points, 539-point k-mesh for the density of states): 53 s on 16 vCPUs (AMD EPYC)."]}}